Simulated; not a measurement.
{"formula": "Rh3In2Se2", "space_group": "R-3m", "property": "orbital make-up of the electronic states", "method": {"name": "r²SCAN, with Löwdin's projections of the states", "program": "our DFT code", "known_error": "In our tests on 61 crystals, our DFT code and VASP agreed within 0.05 eV on a centre and 1 point on a share nine times in ten, but another choice of orbitals often changes a share by 10 to 60% of itself, and typically moves a centre by 0.1 eV, or by 0.3 for an early metal's d and 0.7 for a metal's p."}, "notes": ["Our DFT code projects the states on free atoms' orbitals, made orthogonal by Löwdin's method, and our own script averages over energy, so counts and shares are approximate.", "A shell's centre is the mean energy of the middle 80% of its filled states, over all its element's atoms, and its marks are the means around their 10% and 90% points. Its count includes its share of the bonds, so a formally empty shell has one too.", "Energies are from the Fermi level, and states are counted down to −12 eV, or −17 for In 5s, In 5p and Se 4p. A shell may have gaps between its marks, so its centre is a mean and needn't be a level. Weight in a distant band can pull a mark far out, and the centre too.", "Densities of states are of both spins, and are converged to about 5%, except beside narrow peaks and in dips. Those at the Fermi level are averaged over about 0.1 eV, so beside a steep edge they take in its tail.", "The rest of the states lies in shells that aren't named, such as most elements' outer s, or in no orbital, as between the atoms. Most metals' empty p shells aren't projected on, so their neighbours' counts and shares take in part of that weight.", "These states are calculated without spin–orbit coupling, which would split In 5p and Se 4p."], "values": {"filled_shells": {"Rh 4d": {"electrons_per_atom": 8.3, "centre_eV": -2.41, "lower_mark_eV": -4.8, "upper_mark_eV": -0.8}, "In 5s": {"electrons_per_atom": 1.2, "centre_eV": -5.52, "lower_mark_eV": -7.2, "upper_mark_eV": -1.8}, "In 5p": {"electrons_per_atom": 1.7, "centre_eV": -3.43, "lower_mark_eV": null, "upper_mark_eV": -0.8}, "Se 4p": {"electrons_per_atom": 4.2, "centre_eV": -4.11, "lower_mark_eV": -6.7, "upper_mark_eV": -1.0}}, "states_at_the_fermi_level_per_eV_per_atom": 0.48, "mean_states_per_eV_per_atom_in_ranges_from_the_fermi_level": {"−1.5 to 0 eV": 0.98, "−0.3 to 0 eV": 0.55, "0 to 0.3 eV": 0.35, "0 to 1.5 eV": 0.37}, "shares_at_the_fermi_level_percent": {"Rh 4d": 53, "In 5p": 19, "Se 4p": 14, "In 5s": 9, "the rest": 5}, "states_at_the_fermi_level_per_eV_per_atom_of_its_element": {"Rh 4d": 0.59, "In 5s": 0.16, "In 5p": 0.31, "Se 4p": 0.23}}, "structure": {"cell": {"a": 5.677, "c": 14.122}, "sites": [["Rh", "9d", 0.5, 0, 0.5], ["In", "3a", 0, 0, 0], ["In", "3b", 0, 0, 0.5], ["Se", "6c", 0, 0, 0.2902]], "relaxed_in": "r²SCAN", "starting_structure": "a calculated one, made by putting other elements into a structure from the Materials Project or the Crystallography Open Database and relaxing it with the learned potential PET-OMat"}, "ground_state": {"method": "r²SCAN", "program": "our DFT code", "energy_above_hull_meV_per_atom": 7, "magnetic_order": "none"}, "notes_on_the_results": {"notes": ["Part of In 5p lies far down, among the s bands, which pull its lower mark down to −9.5 eV, so that isn't given as a value.", "Within 1.5 eV of the Fermi level the density of states, per eV and atom and averaged over about 0.1 eV, is highest (2.11) at −1.10 eV. It stays above half of that from −1.28 to −0.93 eV. Within 1.5 eV of the Fermi level it is lowest (0.14) at +0.45 eV."]}, "run_times": {"this_property": ["Our DFT code, r²SCAN single point with density of states (7 atoms, 8×8×8 k-mesh, 14×14×14 k-mesh for the density of states): 14 s on 16 vCPUs (AMD EPYC)."]}}